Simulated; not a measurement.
{"formula": "Pd9AuZn2", "space_group": "P4/mmm", "property": "electric field gradients and quadrupole couplings", "method": {"name": "r²SCAN", "program": "our DFT code", "known_error": "These runs use's own PAW data, which differ from the ground state's."}, "notes": ["The gradients are for atoms at rest. Vzz is the tensor's principal value of largest size. A coupling is the size of eQVzz/h, for the isotope's tabulated quadrupole moment Q (Stone, IAEA, INDC(NDS)-0833, 2021). A site's number counts its element's sites in the structure's order.", "Spin–orbit coupling is left out, which can move the gradients at and beside Au. In our tests it moved some heavy elements' by next to nothing, and Bi's in Bi₂Se₃ by over half."], "caution": "Some of these results are doubtful; see the notes after them.", "structure": {"cell": {"a": 3.925, "c": 11.561}, "sites": [["Pd", "1a", 0, 0, 0], ["Pd", "2e", 0, 0.5, 0.5], ["Pd", "2g", 0, 0, 0.3369], ["Pd", "4i", 0, 0.5, 0.1744], ["Au", "1c", 0.5, 0.5, 0], ["Zn", "2h", 0.5, 0.5, 0.3365]], "relaxed_in": "r²SCAN", "starting_structure": "a calculated one from the Alexandria database"}, "values": {"sites": {"Pd1": {"Vzz_1e21_V_per_m2": 2.96, "asymmetry": 0.0, "isotope": "105Pd", "quadrupole_coupling_size_MHz": 47.2, "highest_NQR_line_MHz": 14.2}, "Pd2": {"Vzz_1e21_V_per_m2": 1.68, "asymmetry": 0.26, "isotope": "105Pd", "quadrupole_coupling_size_MHz": 26.9, "highest_NQR_line_MHz": 7.96}, "Pd3": {"Vzz_1e21_V_per_m2": -0.45, "asymmetry": 0.0, "isotope": "105Pd", "quadrupole_coupling_size_MHz": 7.18, "highest_NQR_line_MHz": 2.15}, "Pd4": {"Vzz_1e21_V_per_m2": null}, "Au": {"Vzz_1e21_V_per_m2": 1.3, "asymmetry": 0.0, "Vzz_axis": "along c", "isotope": "197Au", "quadrupole_coupling_size_MHz": 17.2, "highest_NQR_line_MHz": 8.59}, "Zn": {"Vzz_1e21_V_per_m2": -0.3, "asymmetry": 0.0, "isotope": "67Zn", "quadrupole_coupling_size_MHz": 0.894, "highest_NQR_line_MHz": 0.268}}}, "ground_state": {"method": "r²SCAN", "program": "our DFT code", "energy_above_hull_meV_per_atom": 18, "magnetic_order": "none"}, "notes_on_the_results": {"notes": ["In 10²¹ V/m², Vzz comes out as −0.49 (asymmetry 0.61) at Pd4. That isn't given as a value, since it changes much with the k-points.", "At Au, a coarser mesh of k-points changes the gradient by 16%.", "By Löwdin's projections in our DFT code, Au's d orbitals hold 9.70 electrons, and dxy + dx²−y² − (dxz + dyz)/2 − dz² is 0.00, with z along the axis of Vzz. These counts move charge from anions to cations, so they compare only between sites with like neighbours, and to about 0.03 electron. A positive imbalance makes Vzz more positive, but uneven p orbitals, which aren't counted, often outweigh it.", "The gradient at Pd1, Pd2 and Pd3 is what is left of large parts that cancel. In our repeats of gradients over 0.3 × 10²¹ V/m² that passed our other checks, our DFT code's and VASP's sizes differed by over a quarter at 3 of 36 sites of Pd.", "The gradient at Au is less sure than the known error says. Those of linear gold(I) were 11 to 38% too small, and those of square-planar gold(III) up to 1.9 mm/s off, most of all where the measured one is near zero.", "At Pd1, Pd2, Pd3 and Zn, a coarser mesh of k-points may change the gradient by up to a quarter, or by 0.04 × 10²¹ V/m² where it is small."]}, "run_times": {"this_property": ["Our DFT code, r²SCAN single point with electric field gradients (12 atoms, 1,024 k-points): 79 s on 4 vCPUs (Intel Xeon).", "Our DFT code, r²SCAN single point with electric field gradients on a coarser k-mesh as a check (12 atoms, 486 k-points): 34 s on 4 vCPUs (Intel Xeon).", "Our DFT code, r²SCAN single point (12 atoms, 486 k-points): 32 s on 4 vCPUs (AMD EPYC).", "Together these used 9.7 vCPU-minutes."]}}